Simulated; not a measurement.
{"formula": "La2Au", "space_group": "Cmc2_1", "property": "electric field gradients and quadrupole couplings", "method": {"name": "r²SCAN", "program": "dft", "known_error": "These runs use the DFT code's usual PAW data, as the ground state did."}, "notes": ["The gradients are for atoms at rest. Vzz is the tensor's principal value of largest size. A coupling is the size of eQVzz/h, for the isotope's tabulated quadrupole moment Q (Stone, IAEA, INDC(NDS)-0833, 2021). A site's number counts its element's sites in the structure's order.", "Spin–orbit coupling is left out, which can move the gradients at and beside Au. In our tests it moved some heavy elements' by next to nothing, and Bi's in Bi₂Se₃ by over half.", "The gradients are those of the magnetic state, whose order, uneven filling of the orbitals or slight distortion can give a site a gradient or an asymmetry that the structure's symmetry forbids. Where it makes a site's atoms differ, the largest is given. An NQR line leaves out the hyperfine field of that order, which would split it."], "caution": "Some of these results are doubtful; see the notes after them.", "structure": {"cell": {"a": 4.041, "b": 13.273, "c": 7.208}, "sites": [["La", "4a", 0, 0.0211, 0], ["La", "4a", 0, 0.2921, 0.1949], ["Au", "4a", 0, 0.3829, 0.7718]], "relaxed_in": "r²SCAN", "starting_structure": "a calculated one from the Alexandria database"}, "values": {"sites": {"La1": {"Vzz_1e21_V_per_m2": 13.7, "asymmetry": 0.06, "isotope": "139La", "quadrupole_coupling_size_MHz": 68.1, "highest_NQR_line_MHz": 14.6}, "La2": {"Vzz_1e21_V_per_m2": 7.92, "asymmetry": 0.78, "isotope": "139La", "quadrupole_coupling_size_MHz": 39.5, "highest_NQR_line_MHz": 7.9}, "Au": {"Vzz_1e21_V_per_m2": 18.4, "asymmetry": 0.53, "Vzz_axis": "along a", "isotope": "197Au", "quadrupole_coupling_size_MHz": 243, "highest_NQR_line_MHz": 127}}}, "ground_state": {"method": "r²SCAN", "program": "dft", "energy_above_hull_meV_per_atom": 28, "magnetic_order": "antiferromagnetic"}, "notes_on_the_results": {"notes": ["The gradient at Au is less sure than the known error says. Those of linear gold(I) were 11 to 38% too small, and those of square-planar gold(III) up to 1.9 mm/s off, most of all where the measured one is near zero.", "At La1 and La2, a coarser mesh of k-points may change the gradient by up to a quarter, or by 0.04 × 10²¹ V/m² where it is small.", "The remaining notes are on the crystal's structure and ground state.", "The crystal lies 28 meV per atom above another structure of this formula, one from the Materials Project in space group Pnma.", "Only some starts reach its moments, and DFT often gives such a metal moments that the real one lacks, so this one's may not be real."]}, "run_times": {"this_property": ["r²SCAN single point with electric field gradients (6 atoms, 2,058 k-points, spin-polarised): 3.3 min on 16 vCPUs (AMD EPYC).", "r²SCAN single point with electric field gradients on a coarser k-mesh as a check (6 atoms, 1,120 k-points, spin-polarised): 2.4 min on 16 vCPUs (Intel Xeon).", "Together these used 92 vCPU-minutes."]}}